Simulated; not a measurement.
{"formula": "Hf2Pd2Cu2InAl", "space_group": "P-4m2", "property": "orbital make-up of the electronic states", "method": {"name": "r²SCAN, with Löwdin's projections of the states", "program": "our DFT code", "known_error": "In our tests on 61 crystals, our DFT code and VASP agreed within 0.05 eV on a centre and 1 point on a share nine times in ten, but another choice of orbitals often changes a share by 10 to 60% of itself, and typically moves a centre by 0.1 eV, or by 0.3 for an early metal's d and 0.7 for a metal's p."}, "notes": ["Our DFT code projects the states on free atoms' orbitals, made orthogonal by Löwdin's method, and our own script averages over energy, so counts and shares are approximate.", "A shell's centre is the mean energy of the middle 80% of its filled states, over all its element's atoms, and its marks are the means around their 10% and 90% points. Its count includes its share of the bonds, so a formally empty shell has one too.", "Energies are from the Fermi level, and states are counted down to −12 eV, or −17 for Hf 5d, In 5s, In 5p and Al 3p. A shell may have gaps between its marks, so its centre is a mean and needn't be a level. Weight in a distant band can pull a mark far out, and the centre too.", "Densities of states are of both spins, and are converged to about 5%, except beside narrow peaks and in dips. Those at the Fermi level are averaged over about 0.1 eV, so beside a steep edge they take in its tail.", "The rest of the states lies in shells that aren't named, such as most elements' outer s, or in no orbital, as between the atoms. Most metals' empty p shells aren't projected on, so their neighbours' counts and shares take in part of that weight.", "These states are calculated without spin–orbit coupling, which would split Hf 5d and In 5p."], "values": {"filled_shells": {"Hf 5d": {"electrons_per_atom": 3.1, "centre_eV": -2.68, "lower_mark_eV": -5.9, "upper_mark_eV": -0.3}, "Pd 4d": {"electrons_per_atom": 9.2, "centre_eV": -3.89, "lower_mark_eV": -5.1, "upper_mark_eV": -2.3}, "Cu 3d": {"electrons_per_atom": 9.7, "centre_eV": -3.41, "lower_mark_eV": -4.3, "upper_mark_eV": -2.5}, "In 5s": {"electrons_per_atom": 1.1, "centre_eV": -6.62, "lower_mark_eV": -8.6, "upper_mark_eV": -2.2}, "In 5p": {"electrons_per_atom": 2.6, "centre_eV": -3.18, "lower_mark_eV": -6.2, "upper_mark_eV": -0.7}, "Al 3p": {"electrons_per_atom": 2.6, "centre_eV": -3.19, "lower_mark_eV": -6.1, "upper_mark_eV": -0.6}}, "states_at_the_fermi_level_per_eV_per_atom": 0.36, "mean_states_per_eV_per_atom_in_ranges_from_the_fermi_level": {"−1.5 to 0 eV": 0.54, "−0.3 to 0 eV": 0.49, "0 to 0.3 eV": 0.27, "0 to 1.5 eV": 0.29}, "shares_at_the_fermi_level_percent": {"Hf 5d": 52, "Pd 4d": 12, "Al 3p": 10, "Cu 3d": 9, "In 5p": 7, "In 5s": 1, "the rest": 9}, "states_at_the_fermi_level_per_eV_per_atom_of_its_element": {"Hf 5d": 0.75, "Pd 4d": 0.17, "Cu 3d": 0.13, "In 5s": 0.015, "In 5p": 0.21, "Al 3p": 0.29}}, "structure": {"cell": {"a": 4.483, "c": 6.437}, "sites": [["Hf", "1a", 0, 0, 0], ["Hf", "1c", 0.5, 0.5, 0.5], ["Pd", "2g", 0, 0.5, 0.2663], ["Cu", "2g", 0, 0.5, 0.7357], ["In", "1b", 0.5, 0.5, 0], ["Al", "1d", 0, 0, 0.5]], "relaxed_in": "r²SCAN", "starting_structure": "a calculated one from the Open Quantum Materials Database"}, "ground_state": {"method": "r²SCAN", "program": "our DFT code", "energy_above_hull_meV_per_atom": 15, "magnetic_order": "none"}, "notes_on_the_results": {"notes": ["Within 1.5 eV of the Fermi level the density of states, per eV and atom and averaged over about 0.1 eV, is highest (0.63) at −1.45 eV. It stays above half of that from −2.03 to +0.08 eV, which reaches beyond those 1.5 eV. Within 1.5 eV of the Fermi level it is lowest (0.18) at +0.40 eV."]}, "run_times": {"this_property": ["Our DFT code, r²SCAN single point with density of states (8 atoms, 384 k-points, 2,250-point k-mesh for the density of states): 35 s on 16 vCPUs (AMD EPYC)."]}}